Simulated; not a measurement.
{"formula": "U2O2Cl4F", "space_group": "Cmmm", "property": "phonon spectrum", "method": {"name": "harmonic phonons by finite displacements in r²SCAN+U", "program": "Our DFT code for the forces and phonopy 4.13 for the interpolation, with our own scripts for the force constants and sums", "known_error": "In our tests of r²SCAN, 11 of 136 crystals with a measured structure had an imaginary mode, and in 7 crystals whose lowest mode was at 20i to 73i cm⁻¹, VASP's lay within 9 cm⁻¹ of it."}, "notes": ["The force constants are from frozen waves at 8 distinct wavevectors, on a superlattice that is at least 8 Å across.", "Its magnetic state has less symmetry than its space group, as has any distortion that comes with it, which can split modes, and where it makes two kinds of one named point, the softer is listed.", "The zone's boundary is listed only where a wave doubles the cell.", "The dispersion's lines are in the reciprocal axes of the conventional cell, and run from Γ up to the wave that doubles the primitive cell. A point with * is interpolated, which is least sure for the lowest branches, and can make a real mode imaginary. On a superlattice under 10 Å across, a low mode with * can be off by half or more, as one was in our test of HfVGe. The moments make some equivalent directions unlike. Each line is only one of those, and its indices don't say which. Without the LO–TO splitting, its longitudinal modes may be too low at ζ = 0, and any interpolated point is less sure.", "A negative frequency is an imaginary one.", "Wavevectors q are in the reciprocal axes of the conventional cell. After ≡ comes the shortest equivalent one.", "The vibrations are calculated without spin–orbit coupling, which can shift them with such heavy atoms.", "The remaining notes are on the crystal's structure and ground state.", "The ground state's moments on uranium are the spins alone, without the orbital moments that spin–orbit coupling brings. The real moments on uranium, and their order, may be quite different, or they may vanish.", "In our tests on UO₂, CeO₂ and CeF₃, the gap in r²SCAN+U was about 1 to 3 eV too narrow (against the measured gaps in Chen and Kaltsoyannis, J. Phys. Chem. C 126, 11426, 2022; Lukens et al., Chemical Science, 2023; and Itoh et al., Journal of Luminescence, 2009).", "r²SCAN+U can choose the wrong magnetic order, or give one to a crystal that really has none."], "caution": "Some of these results are doubtful; see the notes after them.", "values": {"has_imaginary_modes": null, "most_imaginary_frequency_cm-1": null, "most_imaginary_at": null, "highest_frequency_cm-1": null, "optical_frequencies_at_gamma_cm-1": null, "frequencies_at_zone_boundary_cm-1": null, "dispersion_cm-1": null, "density_of_states": null, "mean_frequency_cm-1": null, "zero_point_energy_meV_per_atom": null, "vibrational_entropy_J_per_K_mol_atoms": null, "isochoric_heat_capacity_J_per_K_mol_atoms": null}, "structure": {"cell": {"a": 8.4, "b": 12.581, "c": 4.12}, "sites": [["U", "4i", 0, 0.184, 0], ["O", "4j", 0, 0.1826, 0.5], ["Cl", "8p", 0.1871, 0.3691, 0], ["F", "2a", 0, 0, 0]], "relaxed_in": "r²SCAN+U (U = 1 eV on uranium)", "starting_structure": "a calculated one, made by putting other elements into a structure from the Materials Project or the Crystallography Open Database and relaxing it with the learned potential PET-OMat"}, "ground_state": {"method": "r²SCAN+U", "program": "our DFT code", "energy_above_hull_meV_per_atom": 35, "magnetic_order": "antiferromagnetic"}, "notes_on_the_results": {"notes": ["With so small a gap the electrons are smeared by 0.15 eV, as a metal's are, which can put some of them across it.", "The band gap in r²SCAN+U is too small for Born charges, so the LO–TO splitting is left out near Γ, and the top of each band of modes may be too low. So may the highest frequency, and any gap between the bands may be too wide or not be real.", "There are imaginary modes at 4 of the 8 wavevectors that were calculated. The lowest calculated mode is 1226i cm⁻¹ at q = (0, 0, 1/2). It has 93% of its kinetic energy on O, and moves the atoms mostly along c. O moves furthest. So the crystal, as calculated, would distort at 0 K.", "The sums over the modes don't count as values, since they need every mode to be real. With every imaginary mode, which is 6.9% of all, taken as a real one of the same size, the sums over the zone give a mean frequency of 197 cm⁻¹, a zero-point energy of 36.6 meV per atom, and at 298 K an entropy of 34.0 and a heat capacity of 22.7 J/(K·mol of atoms).", "With a Hubbard U, so large an imaginary mode probably means that the electrons' calculated state is itself unstable, or nearly so, to an order of charges or orbitals that its cell or symmetry leaves out. It then doesn't show that the real crystal distorts. So none of its frequencies counts as a value.", "The forces are those of its calculated antiferromagnetic order at 0 K.", "Its d or f orbitals are ordered, and how its modes split depends on which of their states the search found.", "The remaining notes are on the crystal's structure and ground state.", "An order of the f orbitals shifts atoms by up to 0.04 Å, which is averaged out in the structure that is given."]}, "run_times": {"this_property": ["Our DFT code, r²SCAN+U single point, 86 runs (spin-polarised): from 2.4 min (18 atoms, 192 k-points) to 93 min (36 atoms, 96 k-points) on 16 vCPUs, summing to 55 h.", "Our DFT code, r²SCAN+U single point (36 atoms, 96 k-points, spin-polarised): 32 min on 32 vCPUs (Intel Xeon).", "Our DFT code, r²SCAN+U single point, with its SCF unconverged, 8 runs (36 atoms, 96 k-points, spin-polarised): 39 to 99 min each on 16 vCPUs, summing to 8.9 h.", "phonopy, phonon spectrum and thermal properties from given force constants (9 atoms): 2 s on 4 vCPUs (AMD EPYC).", "phonopy, phonon density of states from given force constants (9 atoms): 2 s on 4 vCPUs (AMD EPYC).", "phonopy, phonon dispersion from given force constants (9 atoms): 2 s on 4 vCPUs (AMD EPYC).", "Together these used 1034 vCPU-hours."]}}